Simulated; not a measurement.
{"formula": "TlUCl5", "space_group": "C2/c", "property": "refractive index and optical absorption", "method": {"name": "r²SCAN+U by independent particles, moved to HSE06's gap, without excitons, local fields, phonons or spin–orbit coupling", "program": "dft", "known_error": "We have no test on magnets, and in our tests on 54 other crystals with direct gaps over 1.2 eV, it missed the refractive index measured below the gap by 3% on average."}, "notes": ["In a magnet one shift for all transitions is crude, and those within an ion's own shell, which colour many such crystals, are missing. With Tl and uranium, spin–orbit coupling could lower the edge by anything from almost nothing to about 1.2 eV, and no value from this spectrum is corrected for that. If p, d or f levels of Tl and uranium form a band edge, spin–orbit coupling mixes them, which can brighten a weak or forbidden transition, though not one that parity forbids, and can shrink the spread between polarisations. r²SCAN+U misplaces the f levels of uranium, so the transitions from or to them are unreliable.", "Spin–orbit coupling, which is left out, splits a partly filled f shell, and may change the gap and this spectrum markedly.", "The onsets share the error of HSE06's gap. We have no test on such magnets, and in our tests on four magnetic dioxides of actinides HSE06 missed the measured gap by 0.3 eV on average.", "Coordinates of k are in the reciprocal axes of the conventional cell.", "The remaining notes are on the crystal's structure and ground state.", "The ground state's moments on uranium are the spins alone, without the orbital moments that spin–orbit coupling brings. The real moments on uranium, and their order, may be quite different, or they may vanish.", "In our tests on UO₂, CeO₂ and CeF₃, the gap in r²SCAN+U was about 1 to 3 eV too narrow (against the measured gaps in Chen and Kaltsoyannis, J. Phys. Chem. C 126, 11426, 2022; Lukens et al., Chemical Science, 2023; and Itoh et al., Journal of Luminescence, 2009).", "With spin–orbit coupling a gap in r²SCAN+U is usually too narrow, so it needn't be nearer the real one than the gap without.", "r²SCAN+U can choose the wrong magnetic order, or give one to a crystal that really has none."], "structure": {"cell": {"a": 11.925, "b": 8.185, "c": 10.807, "beta": 113.46}, "sites": [["Tl", "4e", 0, 0.4752, 0.25], ["U", "4a", 0, 0, 0], ["Cl", "4e", 0, 0.0681, 0.25], ["Cl", "8f", 0.0897, 0.2927, 1.0117], ["Cl", "8f", 0.2147, 0.1222, 0.6213]], "relaxed_in": "r²SCAN+U (U = 1 eV on uranium)", "starting_structure": "a calculated one from the Alexandria database"}, "values": {"refractive_index_at_long_wavelengths": 1.77, "electronic_permittivity": 3.14, "refractive_index_at_589_nm": 1.81, "refractive_index_at_589_nm_by_polarisation": {"at 14° from c": 1.76, "along b": 1.82, "at 37° from a": 1.84}, "birefringence_at_long_wavelengths": 0.073, "birefringence_at_589_nm": 0.082, "abbe_number": 29, "onset_of_direct_absorption_at_1_per_μm_eV": 4.24, "onset_above_band_gap_eV": 0.91, "onset_of_direct_absorption_at_10_per_μm_eV": 4.61, "direct_absorption_at_589_nm_per_μm": 0, "efficiency_of_an_ideal_solar_cell_0.5_μm_thick_by_direct_absorption_percent": 0.1}, "ground_state": {"method": "r²SCAN+U", "program": "dft", "energy_above_hull_meV_per_atom": 32, "magnetic_order": "antiferromagnetic"}, "notes_on_the_results": {"notes": ["Every transition is moved up by 1.38 eV, which makes the least direct gap 3.33 eV, as in HSE06. That is also its band gap.", "The transition across r²SCAN+U's least direct gap, at the zone-boundary point k = (1, 0, 0), is forbidden or nearly so: its Kane energy 2|p|²/m is under 0.01 eV. No transition at that point up to 3.0 eV higher has a mean Kane energy of 1 eV.", "Direct absorption that is under 1 per μm, but can still matter in a thick piece, begins at the least direct gap of 3.33 eV.", "Some polarisation reaches 1 per μm at 4.22 eV, and at 4.50 eV all of them do, a spread of 0.28 eV. The first polarisation lies along b and the last at 37° from a, 90° apart. In between, the strongest absorption falls back to 1.9 per μm, at 4.44 eV.", "Up to 10 eV, the mean ε₂, smoothed by 0.1 eV, has peaks of 0.78 at 4.7 eV, 1.9 at 5.9 eV and 5.5 at 7.9 eV."]}, "run_times": {"this_property": ["HSE06 single point with band energies, 2 runs (14 atoms, 18 k-points, spin-polarised): 11 min (bands at 5 k-points) and 23 min (bands at 7 k-points) on 16 vCPUs (AMD EPYC).", "PBEsol+U single point, 2 runs (14 atoms, 9 k-points, spin-polarised): 20 s to 3.3 min each on 4 vCPUs (Intel Xeon).", "PBEsol+U search for the lowest filling of the orbitals (14 atoms, 9 k-points, spin-polarised, light settings): 4.5 min on 4 vCPUs (Intel Xeon).", "r²SCAN+U single point with independent-particle optics, 2 runs (14 atoms, 75 k-points, spin-polarised): 3.1 min (1 k-point for the optics, 53 empty bands) and 26 min (107 empty bands, k·p interpolation between the k-points) on 16 vCPUs (Intel Xeon).", "Together these used 17 vCPU-hours."]}}